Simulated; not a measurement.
{"formula": "CaScBi", "space_group": "I4/mmm", "property": "relaxed structure and formation energy", "method": {"name": "r²SCAN+rVV10", "program": "dft", "known_error": "On compounds with a large volume per atom in our tests, it missed measured formation enthalpies by 0.06 eV per atom and volumes by 1.7% on average. Its competing phases and elements may have used one too. Put on one zero, their energies agreed within 0.13 meV per atom in nine of ten, but about one magnetic run in fifty ended in another state."}, "notes": ["A learned potential took the relaxation's first steps, and DFT finished it. No distortion of lower symmetry was looked for, except any that an order of spins or orbitals brings, so the crystal may be unstable against one.", "The values with spin–orbit coupling rest on a further run, with no atom moved and the spins started along c. All the others leave it out. In our tests on four compounds of Pb, formation energies lay 0.12 eV per atom below measured enthalpies on average without the coupling, and 0.03 below with it.", "The hull is built from a list of measured and predicted phases of these elements, in the same method. Most of those were relaxed by a learned potential and then loosely by DFT, which in a few left the potential's cell as it was.", "In our tests the cohesive energies of 22 transition metals missed by 0.4 eV per atom on average, and a compound carries its elements' errors in proportion.", "Without spin–orbit coupling, which lowers free atoms of Tl, Pb, Bi and Po, the cohesive energy is too high.", "The states at the Fermi level are averaged over about 0.1 eV.", "Our list of phases has no other structure of this formula, so none was compared.", "r²SCAN+rVV10 can give a metal moments that are too large, or that the real one lacks, and can choose the wrong order."], "caution": "Some of these results are doubtful; see the notes after them.", "values": {"formation_energy_eV_per_atom": -0.835, "energy_above_hull_meV_per_atom": 0, "cohesive_energy_eV_per_atom": 3.83, "band_gap_eV": 0.0, "states_at_fermi_level_per_eV_per_atom": 0.46, "unenhanced_sommerfeld_coefficient_mJ_per_K2_per_mol_of_atoms": 1.09, "density_g_per_cm3": 5.69, "volume_Å3_per_atom": 28.59, "magnetic_order": "ferromagnetic", "kind_of_order_is_decided_in_this_method": false, "net_moment_μB_per_formula_unit": 0.78, "formation_energy_with_spin_orbit_eV_per_atom": -0.809, "band_gap_with_spin_orbit_eV": 0.0, "states_at_fermi_level_with_spin_orbit_per_eV_per_atom": 0.46, "dimensions_of_bonding": 3, "is_polar": false, "nearest_neighbours_Å": {"Sc–Bi": 3.14, "Ca–Bi": 3.27}, "neighbours": {"Ca": "5 Bi (1 at 3.27 and 4 at 3.29 Å) and 4 Sc at 3.61 Å", "Sc": "4 Bi at 3.14 Å, 4 Sc at 3.23 Å and 4 Ca at 3.61 Å", "Bi": "4 Sc at 3.14 Å and 5 Ca (1 at 3.27 and 4 at 3.29 Å)"}, "lowest_mixture_of_other_formulas": [{"formula": "Ca5Bi3", "space_group": "Pnma", "share_of_atoms": 0.533, "formation_energy_eV_per_atom": -1.048, "structure_is_from": "the Materials Project"}, {"formula": "Sc2Bi", "space_group": "P4/nmm", "share_of_atoms": 0.4, "formation_energy_eV_per_atom": -0.681, "structure_is_by_analogy": true}, {"formula": "Sc", "share_of_atoms": 0.067}], "energy_above_that_mixture_meV_per_atom": -4}, "structure": {"cell": {"a": 4.569, "c": 16.435}, "sites": [["Ca", "4e", 0, 0, 0.17], ["Sc", "4c", 0, 0.5, 0], ["Bi", "4e", 0, 0, 0.3692]], "relaxed_in": "r²SCAN+rVV10", "before_relaxation": {"source": "a calculated one from the Alexandria database", "space_group": "I4/mmm", "cell": {"a": 4.6, "c": 16.59}, "sites": [["Ca", "4e", 0, 0, 0.1694], ["Sc", "4c", 0, 0.5, 0], ["Bi", "4e", 0, 0, 0.3695]]}}, "notes_on_the_results": {"notes": ["The formation energy is relative to fcc Ca, hcp Sc (ferromagnetic in r²SCAN+rVV10, unlike the real metal; the moments lower it by about 40 meV per atom) and rhombohedral Bi.", "The relaxed crystal is itself among the listed phases, one from Alexandria.", "The magnetic order is undecided, since the lowest states are too close to rank with confidence."]}, "run_times": {"relaxation_and_ground_state": ["The learned potential PET-MAD, first guess at the structure, which DFT may not use (6 atoms): 15 s on 4 vCPUs (AMD EPYC).", "r²SCAN+rVV10 single point, 11 runs: from 6 s (6 atoms, 243 k-points, light settings) to 36 s (12 atoms, 256 k-points, spin-polarised) on 4 vCPUs (Intel Xeon), summing to 3.2 min.", "r²SCAN+rVV10 single point (24 atoms, 64 k-points, spin-polarised, light settings): 26 s on 16 vCPUs (AMD EPYC).", "r²SCAN+rVV10 single point, 2 runs (24 atoms, spin-polarised, light settings): 3 s (64 k-points) and 3 s (108 k-points) on one H100 GPU.", "r²SCAN+rVV10 relaxation (6 atoms, 243 k-points, spin-polarised, 5 steps): 16 s on 4 vCPUs (Intel Xeon 6975P-C).", "r²SCAN+rVV10 single point (6 atoms, 243 k-points, spin-polarised, light settings): 35 s on 4 vCPUs (Intel Xeon 6975P-C).", "r²SCAN+rVV10 single point with band energies (6 atoms, 512 k-points, bands at 128 k-points, spin-polarised): 9 s on 16 vCPUs (AMD EPYC).", "r²SCAN+rVV10 single point with density of states (6 atoms, 147 k-points, 1,176-point k-mesh for the density of states, spin-polarised): 20 s on 4 vCPUs (Intel Xeon Platinum 8488C).", "r²SCAN+rVV10+SOC single point with density of states (6 atoms, 147 k-points, 1,176-point k-mesh for the density of states): 5.5 min on 4 vCPUs (Intel Xeon Platinum 8259CL).", "Together these used 50 vCPU-minutes and 6 s of an H100."]}}